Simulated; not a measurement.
{"formula": "Ba3NbAs3O", "space_group": "Pnma", "property": "electric field gradients and quadrupole couplings", "method": {"name": "r²SCAN+rVV10", "program": "dft", "known_error": "In our tests on 74 crystals, 83 quadrupole couplings of various elements lay typically 10% from the measured ones, and within 25% four times in five, though small ones can be far off."}, "notes": ["The gradients are for atoms at rest. Vzz is the tensor's principal value of largest size. A coupling is the size of eQVzz/h, for the isotope's tabulated quadrupole moment Q (Stone, IAEA, INDC(NDS)-0833, 2021). A site's number counts its element's sites in the structure's order.", "The remaining notes are on the crystal's structure and ground state.", "The gap in r²SCAN+rVV10 is typically 20 to 30% too narrow, by our tests."], "values": {"sites": {"Ba1": {"Vzz_1e21_V_per_m2": -7.71, "asymmetry": 0.26, "isotope": "137Ba", "quadrupole_coupling_size_MHz": 44.0, "highest_NQR_line_MHz": 22.3}, "Ba2": {"Vzz_1e21_V_per_m2": -6.41, "asymmetry": 0.55, "isotope": "137Ba", "quadrupole_coupling_size_MHz": 36.6, "highest_NQR_line_MHz": 19.2}, "Nb": {"Vzz_1e21_V_per_m2": -4.33, "asymmetry": 0.44, "isotope": "93Nb", "quadrupole_coupling_size_MHz": 33.5, "highest_NQR_line_MHz": 5.5}, "As1": {"Vzz_1e21_V_per_m2": -4.9, "asymmetry": 0.27, "Vzz_axis": "towards a neighbouring Nb", "isotope": "75As", "quadrupole_coupling_size_MHz": 36.9, "highest_NQR_line_MHz": 18.7}, "As2": {"Vzz_1e21_V_per_m2": -7.41, "asymmetry": 0.33, "Vzz_axis": "at 13° to its shortest bond (to Nb)", "isotope": "75As", "quadrupole_coupling_size_MHz": 55.7, "highest_NQR_line_MHz": 28.4}, "O": {"Vzz_1e21_V_per_m2": -0.34, "asymmetry": 0.36, "isotope": "17O", "quadrupole_coupling_size_MHz": 0.21, "highest_NQR_line_MHz": 0.061}}}, "structure": {"cell": {"a": 6.746, "b": 11.124, "c": 13.497}, "sites": [["Ba", "4c", 0.2232, 0.25, 0.1265], ["Ba", "8d", 0.2438, 0.5461, 0.3683], ["Nb", "4c", 0.1607, 0.25, 0.5454], ["As", "4c", 0.2241, 0.25, 0.3659], ["As", "8d", 0.2361, 0.5553, 0.117], ["O", "4c", 0.3838, 0.25, 0.9463]], "relaxed_in": "r²SCAN+rVV10", "starting_structure": "a calculated one from the Materials Project"}, "ground_state": {"method": "r²SCAN+rVV10", "program": "dft", "energy_above_hull_meV_per_atom": 0, "magnetic_order": "none"}, "notes_on_the_results": {"notes": ["By Löwdin's projections, As1's p orbital along the axis of Vzz holds 1.29 electrons, and the two across it 1.32 each on average; As2's p orbital along the axis of Vzz holds 1.31 electrons, and the two across it 1.33 each on average. These counts move charge from anions to cations, so they compare only between sites with like neighbours, and to about 0.03 electron. In our tests an imbalance of under 0.2 electron followed the gradient poorly."]}, "run_times": {"this_property": ["r²SCAN+rVV10 single point with electric field gradients (32 atoms, 54 k-points): 33 s on 16 vCPUs (AMD EPYC).", "r²SCAN+rVV10 single point (32 atoms, 54 k-points): 61 s on 16 vCPUs (AMD EPYC).", "Together these used 25 vCPU-minutes."]}}